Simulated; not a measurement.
{"formula": "Fr2RbYbCl6", "space_group": "Fm-3m", "property": "orbital make-up of the electronic states", "method": {"name": "r²SCAN+rVV10, with Löwdin's projections of the states", "program": "our DFT code", "known_error": "In our tests on 61 crystals, our DFT code and VASP agreed within 0.05 eV on a centre and 1 point on a share nine times in ten, but another choice of orbitals often changes a share by 10 to 60% of itself, and typically moves a centre by 0.1 eV, or by 0.3 for an early metal's d and 0.7 for a metal's p."}, "notes": ["Our DFT code projects the states on free atoms' orbitals, made orthogonal by Löwdin's method, and our own script averages over energy, so counts and shares are approximate.", "A shell's centre is the mean energy of the middle 80% of its filled states, over all its element's atoms, and its marks are the means around their 10% and 90% points. Its count includes its share of the bonds, so a formally empty shell has one too.", "Energies are from the valence-band top, and states are counted down to −12 eV, or −17 for Rb 4p, Yb 5d and Cl 3p. A shell may have gaps between its marks, so its centre is a mean and needn't be a level. Weight in a distant band can pull a mark far out, and the centre too.", "The shares of the highest filled and the lowest empty state are means over any states that are degenerate with them. Those within 0.3 eV can differ, since a flatter band nearby can outweigh that state.", "The rest of the states lies in shells that aren't named, such as most elements' outer s, or in no orbital, as between the atoms. Most metals' empty p shells aren't projected on, so their neighbours' counts and shares take in part of that weight.", "The d shell of Yb is wide enough to take in part of the neighbours' states, so its weight in the filled states can be too high.", "These states are calculated without spin–orbit coupling, which would split Rb 4p and Yb 4f.", "The remaining notes are on the crystal's structure and ground state.", "Nearly all the compounds of Fr from which the hull is built are copies of like elements' compounds, so a missing competing phase is likelier than usual.", "r²SCAN binds trivalent Yb too weakly, by about 0.6 eV for each Yb atom beyond its usual error, and divalent YbCl₂ by 0.4, in our tests against measurement. It also puts Yb's filled 4f levels too high, which narrows the gap of a compound of divalent Yb or closes it.", "Beside the open 4f shell of trivalent Ce, Eu or Yb, the gap in r²SCAN+rVV10 usually opens at the 4f levels, and was 4 to 8 times too narrow in our tests on five oxides.", "With spin–orbit coupling a gap in r²SCAN+rVV10 is usually too narrow, so it needn't be nearer the real one than the gap without.", "r²SCAN+rVV10 can choose the wrong magnetic order, or give one to a crystal that really has none."], "caution": "The crystal's structure or ground state is in some doubt; see the notes after the results.", "structure": {"cell": {"a": 11.258}, "sites": [["Fr", "8c", 0.25, 0.25, 0.25], ["Rb", "4a", 0, 0, 0], ["Yb", "4b", 0.5, 0.5, 0.5], ["Cl", "24e", 0.2706, 0, 0]], "relaxed_in": "r²SCAN+rVV10", "starting_structure": "a guess, made by putting other elements into another crystal's structure, with its cell estimated from like compounds, by learned potentials and a fit to DFT's volumes"}, "values": {"filled_shells": {"Rb 4p": {"electrons_per_atom": 6.0, "centre_eV": -8.15, "lower_mark_eV": -8.2, "upper_mark_eV": -8.0}, "Yb 5d": {"electrons_per_atom": 1.9, "centre_eV": null, "lower_mark_eV": null, "upper_mark_eV": -1.4}, "Yb 4f": {"electrons_per_atom": 13.1, "centre_eV": -1.34, "lower_mark_eV": -2.1, "upper_mark_eV": -0.3}, "Cl 3p": {"electrons_per_atom": 5.6, "centre_eV": -1.0, "lower_mark_eV": -1.9, "upper_mark_eV": -0.3}}, "shares_within_0.3_eV_of_the_valence_band_top_percent": {"Cl 3p": 77, "Yb 4f": 22, "the rest": 1}, "shares_within_0.3_eV_of_the_conduction_band_bottom_percent": {"Yb 4f": 87, "Cl 3p": 12, "the rest": 1}, "shares_of_the_highest_filled_state_percent": {"Cl 3p": 58, "Yb 4f": 40, "the rest": 1}, "shares_of_the_lowest_empty_state_percent": {"Yb 4f": 92, "Cl 3p": 7, "the rest": 1}, "other_spins_edge_below_the_valence_band_top_eV": 0.16, "other_spins_edge_above_the_conduction_band_bottom_eV": 4.56, "top_and_bottom_have_opposite_spins": false}, "ground_state": {"method": "r²SCAN+rVV10", "program": "our DFT code", "energy_above_hull_meV_per_atom": 17, "magnetic_order": "ferromagnetic", "kind_of_order_is_decided_in_this_method": false}, "notes_on_the_results": {"notes": ["Part of Yb 5d lies far down, among the s bands, which pull its lower mark down to −13.2 eV, and can pull its centre too, which comes out at −4.41 eV, so neither is given as a value.", "The highest energy at which Rb 4p holds most of the states is −8.13 eV, and the next band begins 2.90 eV above that.", "The remaining notes are on the crystal's structure and ground state.", "The magnetic order is undecided, since the lowest states are too close to rank with confidence. The spins lie 7.9 Å or more apart and hardly couple, so they would be paramagnetic at all but the lowest temperatures.", "A distortion to a lower symmetry strains the crystal by up to 1.5%, which is averaged out in the structure that is given."]}, "run_times": {"this_property": ["Our DFT code, r²SCAN+rVV10 single point with density of states, 2 runs (10 atoms, 9×9×9 k-mesh for the density of states, spin-polarised): 1.7 min (5×5×5 k-mesh) and 2.1 min (7×7×7 k-mesh) on 16 vCPUs (Intel Xeon)."]}}